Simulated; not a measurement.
{"formula": "LaBi3Se6", "space_group": "P2_1/m", "property": "orbital make-up of the electronic states", "method": {"name": "r²SCAN+rVV10, with Löwdin's projections of the states", "program": "our DFT code", "known_error": "In our tests on 61 crystals, our DFT code and VASP agreed within 0.05 eV on a centre and 1 point on a share nine times in ten, but another choice of orbitals often changes a share by 10 to 60% of itself, and typically moves a centre by 0.1 eV, or by 0.3 for an early metal's d and 0.7 for a metal's p."}, "notes": ["Our DFT code projects the states on free atoms' orbitals, made orthogonal by Löwdin's method, and our own script averages over energy, so counts and shares are approximate.", "A shell's centre is the mean energy of the middle 80% of its filled states, over all its element's atoms, and its marks are the means around their 10% and 90% points. Its count includes its share of the bonds, so a formally empty shell has one too.", "Energies are from the valence-band top, and states are counted down to −12 eV, or −17 for La 5d, Bi 6s, Bi 6p and Se 4p. A shell may have gaps between its marks, so its centre is a mean and needn't be a level. Weight in a distant band can pull a mark far out, and the centre too.", "The shares of the highest filled and the lowest empty state are means over any states that are degenerate with them. Those within 0.3 eV can differ, since a flatter band nearby can outweigh that state.", "The rest of the states lies in shells that aren't named, such as most elements' outer s, or in no orbital, as between the atoms. Most metals' empty p shells aren't projected on, so their neighbours' counts and shares take in part of that weight.", "The d shell of La is wide enough to take in part of the neighbours' states, so its weight in the filled states can be too high.", "The f shell of La is empty in the free atom, so its count is mixed in from other states, and its weight in the filled states depends much on the projection.", "These states are calculated without spin–orbit coupling, which would split Bi 6p and Se 4p, and could mix or swap the make-up of the band edges.", "The remaining notes are on the crystal's structure and ground state.", "Without spin–orbit coupling, the gap in r²SCAN+rVV10 of a compound of Pb, Bi or Po can be far wider than the real one, as it is in PbTe and Bi₂Te₃.", "With spin–orbit coupling a gap in r²SCAN+rVV10 is usually too narrow, so it needn't be nearer the real one than the gap without."], "caution": "The crystal's structure or ground state is in some doubt; see the notes after the results.", "values": {"filled_shells": {"La 5d": {"electrons_per_atom": 1.8, "centre_eV": null, "lower_mark_eV": null, "upper_mark_eV": -1.0}, "La 4f": {"electrons_per_atom": 0.2, "centre_eV": -1.43, "lower_mark_eV": -3.2, "upper_mark_eV": -0.5}, "Bi 6s": {"electrons_per_atom": 2.0, "centre_eV": -10.34, "lower_mark_eV": -13.6, "upper_mark_eV": -3.9}, "Bi 6p": {"electrons_per_atom": 2.3, "centre_eV": null, "lower_mark_eV": null, "upper_mark_eV": -1.8}, "Se 4p": {"electrons_per_atom": 4.6, "centre_eV": -2.21, "lower_mark_eV": -4.7, "upper_mark_eV": -0.7}}, "shares_within_0.3_eV_of_the_valence_band_top_percent": {"Se 4p": 83, "Bi 6s": 7, "Bi 6p": 4, "La 4f": 1, "La 5d": 1, "the rest": 3}, "shares_within_0.3_eV_of_the_conduction_band_bottom_percent": {"Bi 6p": 66, "Se 4p": 13, "La 5d": 5, "La 4f": 1, "Bi 6s": 1, "the rest": 14}, "shares_of_the_highest_filled_state_percent": {"Se 4p": 87, "Bi 6s": 6, "Bi 6p": 3, "La 4f": 1, "the rest": 2}, "shares_of_the_lowest_empty_state_percent": {"Bi 6p": 70, "Se 4p": 7, "La 5d": 3, "La 4f": 1, "the rest": 18}}, "structure": {"cell": {"a": 12.213, "b": 4.164, "c": 12.117, "beta": 108.36}, "sites": [["La", "2e", 0.1918, 0.25, 0.0419], ["Bi", "2e", 0.3385, 0.25, 0.4434], ["Bi", "2e", 0.5978, 0.25, 0.1505], ["Bi", "2e", 0.9711, 0.25, 0.6905], ["Se", "2e", 0.1193, 0.25, 0.4758], ["Se", "2e", 0.2439, 0.25, 0.8015], ["Se", "2e", 0.5723, 0.25, 0.3958], ["Se", "2e", 0.6065, 0.25, 0.9229], ["Se", "2e", 0.7701, 0.25, 0.7508], ["Se", "2e", 0.9669, 0.25, 0.1111]], "relaxed_in": "r²SCAN+rVV10", "starting_structure": "a calculated one from the Alexandria database"}, "ground_state": {"method": "r²SCAN+rVV10", "program": "our DFT code", "energy_above_hull_meV_per_atom": 3, "magnetic_order": "none"}, "notes_on_the_results": {"notes": ["Part of La 5d lies far down, among the s bands, which pull its lower mark down to −11.7 eV, and can pull its centre too, which comes out at −3.20 eV, so neither is given as a value.", "Part of Bi 6p lies far down, among the s bands, which pull its lower mark down to −10.8 eV, and can pull its centre too, which comes out at −3.93 eV, so neither is given as a value.", "The remaining notes are on the crystal's structure and ground state.", "The ground state's band edges weren't searched for again with spin–orbit coupling, so its gap with that may be too wide."]}, "run_times": {"this_property": ["Our DFT code, r²SCAN+rVV10 single point with density of states (20 atoms, 54 k-points, 325-point k-mesh for the density of states): 94 s on 16 vCPUs (AMD EPYC)."]}}